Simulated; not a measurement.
{"formula": "K3GaSb2", "space_group": "Ibam", "property": "Mössbauer parameters", "of": {"nucleus": "121Sb"}, "method": {"name": "r²SCAN+rVV10", "program": "dft", "known_error": "In our tests its isomer shifts missed 16 measured ones by 0.5 mm/s on average, and its quadrupole couplings missed 83 measured ones of various elements, three of them Sb's, by 10% in the median."}, "notes": ["The parameters are for atoms at rest. Velocities are for the γ ray of 37.13 keV. The coupling is eQVzz, for the ground level's tabulated quadrupole moment Q of −543 mb (Stone, IAEA, INDC(NDS)-0833, 2021).", "The isomer shift is against InSb, from the density at the nucleus by a straight line that is fitted to the measured shifts of 16 sites. In our tests that line put InSb itself at +0.47 mm/s, and not at zero. How well it ranks similar crystals hasn't been tested.", "Spin–orbit coupling is left out, which can move the gradients at and beside Sb. In our tests it moved some heavy elements' by next to nothing, and Bi's in Bi₂Se₃ by over half.", "The remaining notes are on the crystal's structure and ground state.", "Without spin–orbit coupling, a narrow gap in r²SCAN+rVV10 of a compound of Sb, Te, Hg or Tl can be too wide as well as too narrow."], "structure": {"cell": {"a": 8.517, "b": 14.477, "c": 7.229}, "sites": [["K", "4a", 0, 0, 0.25], ["K", "8j", 0.1906, 0.3259, 0], ["Ga", "4b", 0.5, 0, 0.25], ["Sb", "8j", 0.1854, 0.5921, 0]], "relaxed_in": "r²SCAN+rVV10", "starting_structure": "a calculated one from the Open Quantum Materials Database"}, "values": {"sites": {"Sb": {"isomer_shift_mm_per_s": 0.57, "quadrupole_coupling_mm_per_s": 10.6, "Vzz_1e21_V_per_m2": -24.2, "asymmetry": 0.43, "Vzz_axis": "at 89° to its shortest bond (to Ga)"}}}, "ground_state": {"method": "r²SCAN+rVV10", "program": "dft", "energy_above_hull_meV_per_atom": 14, "magnetic_order": "none"}, "notes_on_the_results": {"notes": ["By Löwdin's projections, Sb's valence shell holds 1.62 s and 4.18 p electrons, of which the p orbital along the axis of Vzz holds 1.66 electrons, and the two across it 1.26 each on average. These counts move charge from anions to cations, so they compare only between sites with like neighbours, and to about 0.03 electron. In our tests such counts followed large changes of a gradient, but not always those of about 10%. In a few test crystals an s electron was worth about −19 mm/s of shift, and a p electron +1."]}, "run_times": {"this_property": ["r²SCAN+rVV10 single point with electric field gradients (12 atoms, 96 k-points): 24 s on 4 vCPUs (AMD EPYC).", "r²SCAN+rVV10 single point (12 atoms, 96 k-points): 34 s on 4 vCPUs (AMD EPYC).", "Together these used 3.9 vCPU-minutes."]}}